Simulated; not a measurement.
{"formula": "WMo3Se8", "space_group": "P-6m2", "property": "shifts of the vibrations at Γ with pressure", "method": {"name": "harmonic modes at Γ, from force constants by displacements in r²SCAN+rVV10, in cells with 2% less and more volume, with the shape and atoms relaxed", "program": "The DFT code, with our own scripts for the modes and their slopes", "known_error": "In our tests on 14 insulators without moments, half of 62 measured slopes, all under 10 cm⁻¹ per GPa, were met within 0.4, and nine in ten within 1.1."}, "notes": ["A Grüneisen parameter is −d ln ν/d ln V, and a slope is that times the frequency over the bulk modulus, both at zero pressure and 0 K.", "Under 50 cm⁻¹ neither a Grüneisen parameter nor a slope counts as a value, since a small error in the forces can change them much.", "In our tests, two codes' Grüneisen parameters differed by up to 0.15 for lines above 170 cm⁻¹, and mostly by up to 0.4 for those from 90 to 150, and none under 90 was compared. For a line near 90 cm⁻¹ that pressure softens fast, they were −5.9 and −4.4.", "Polar modes are taken at their transverse frequencies.", "The values leave out spin–orbit coupling."], "caution": "Some of these results are doubtful; see the notes after them.", "values": {"highest_mode_slope_cm-1_per_GPa": 2.2, "highest_mode_gruneisen_parameter": 0.24, "least_gruneisen_parameter_of_modes_from_50_cm-1": 0.2, "modes": [{"frequency_cm-1": 16, "symmetry": "E′", "allowed_in": "Raman and infrared", "gruneisen_parameter": null, "slope_cm-1_per_GPa": null, "kinetic_energy_and_motion": "Se 54%, W 29%, Mo 17%"}, {"frequency_cm-1": 18, "symmetry": "E″", "allowed_in": "Raman", "gruneisen_parameter": null, "slope_cm-1_per_GPa": null, "kinetic_energy_and_motion": "Se 62%, Mo 38%"}, {"frequency_cm-1": 24, "symmetry": "E′", "allowed_in": "Raman and infrared", "gruneisen_parameter": null, "slope_cm-1_per_GPa": null, "kinetic_energy_and_motion": "Se 60%, Mo 32%"}, {"frequency_cm-1": 28, "symmetry": "A2″", "allowed_in": "infrared", "gruneisen_parameter": null, "slope_cm-1_per_GPa": null, "kinetic_energy_and_motion": "Se 53%, W 29%, Mo 17%"}, {"frequency_cm-1": 31, "symmetry": "A1′", "allowed_in": "Raman", "gruneisen_parameter": null, "slope_cm-1_per_GPa": null, "kinetic_energy_and_motion": "Se 62%, Mo 38%"}, {"frequency_cm-1": 42, "symmetry": "A2″", "allowed_in": "infrared", "gruneisen_parameter": null, "slope_cm-1_per_GPa": null, "kinetic_energy_and_motion": "Se 59%, Mo 33%"}, {"frequency_cm-1": 168, "symmetry": "E″", "allowed_in": "Raman", "gruneisen_parameter": 0.2, "slope_cm-1_per_GPa": 1.1, "kinetic_energy_and_motion": "Se 100%"}, {"frequency_cm-1": 169, "symmetry": "E′", "allowed_in": "Raman and infrared", "gruneisen_parameter": 0.3, "slope_cm-1_per_GPa": 1.3, "kinetic_energy_and_motion": "Se 100%"}, {"frequency_cm-1": 169, "symmetry": "E″", "allowed_in": "Raman", "gruneisen_parameter": 0.3, "slope_cm-1_per_GPa": 1.4, "kinetic_energy_and_motion": "Se 100%"}, {"frequency_cm-1": 175, "symmetry": "E″", "allowed_in": "Raman", "gruneisen_parameter": 0.27, "slope_cm-1_per_GPa": 1.2, "kinetic_energy_and_motion": "Se 100%; stretches W–Se"}, {"frequency_cm-1": 244, "symmetry": "A1′", "allowed_in": "Raman", "gruneisen_parameter": 0.2, "slope_cm-1_per_GPa": 1.3, "kinetic_energy_and_motion": "Se 100%; stretches Mo–Se"}, {"frequency_cm-1": 246, "symmetry": "A2″", "allowed_in": "infrared", "gruneisen_parameter": 0.32, "slope_cm-1_per_GPa": 2.0, "kinetic_energy_and_motion": "Se 100%; stretches Mo–Se"}, {"frequency_cm-1": 247, "symmetry": "A1′", "allowed_in": "Raman", "gruneisen_parameter": 0.39, "slope_cm-1_per_GPa": 2.5, "kinetic_energy_and_motion": "Se 100%; stretches Mo–Se"}, {"frequency_cm-1": 247, "symmetry": "E′", "allowed_in": "Raman and infrared", "gruneisen_parameter": 0.21, "slope_cm-1_per_GPa": 1.4, "kinetic_energy_and_motion": "Se 54%, W 46%; stretches W–Se"}, {"frequency_cm-1": 253, "symmetry": "A1′", "allowed_in": "Raman", "gruneisen_parameter": 0.33, "slope_cm-1_per_GPa": 2.1, "kinetic_energy_and_motion": "Se 100%; stretches W–Se"}, {"frequency_cm-1": 287, "symmetry": "E′", "allowed_in": "Raman and infrared", "gruneisen_parameter": 0.23, "slope_cm-1_per_GPa": 1.7, "kinetic_energy_and_motion": "Mo 62%, Se 38%; stretches Mo–Se"}, {"frequency_cm-1": 287, "symmetry": "E″", "allowed_in": "Raman", "gruneisen_parameter": 0.23, "slope_cm-1_per_GPa": 1.7, "kinetic_energy_and_motion": "Mo 62%, Se 38%; stretches Mo–Se"}, {"frequency_cm-1": 287, "symmetry": "E′", "allowed_in": "Raman and infrared", "gruneisen_parameter": 0.24, "slope_cm-1_per_GPa": 1.7, "kinetic_energy_and_motion": "Mo 62%, Se 38%; stretches Mo–Se"}, {"frequency_cm-1": 309, "symmetry": "A2″", "allowed_in": "infrared", "gruneisen_parameter": 0.24, "slope_cm-1_per_GPa": 1.9, "kinetic_energy_and_motion": "Se 54%, W 46%; stretches W–Se"}, {"frequency_cm-1": 353, "symmetry": "A2″", "allowed_in": "infrared", "gruneisen_parameter": 0.2, "slope_cm-1_per_GPa": 1.8, "kinetic_energy_and_motion": "Mo 62%, Se 38%; stretches Mo–Se"}, {"frequency_cm-1": 355, "symmetry": "A1′", "allowed_in": "Raman", "gruneisen_parameter": 0.23, "slope_cm-1_per_GPa": 2.1, "kinetic_energy_and_motion": "Mo 62%, Se 38%; stretches Mo–Se"}, {"frequency_cm-1": 355, "symmetry": "A2″", "allowed_in": "infrared", "gruneisen_parameter": 0.24, "slope_cm-1_per_GPa": 2.2, "kinetic_energy_and_motion": "Mo 62%, Se 38%; stretches Mo–Se"}], "bulk_modulus_GPa": 39, "percent_change_of_axes_for_1_percent_of_volume": {"a": 0.13, "c": 0.74}}, "structure": {"cell": {"a": 3.304, "c": 26.215}, "sites": [["W", "1a", 0, 0, 0], ["Mo", "1b", 0, 0, 0.5], ["Mo", "2h", "1/3", "2/3", 0.2502], ["Se", "2g", 0, 0, 0.187], ["Se", "2g", 0, 0, 0.3135], ["Se", "2h", "1/3", "2/3", 0.0635], ["Se", "2h", "1/3", "2/3", 0.4368]], "relaxed_in": "r²SCAN+rVV10", "starting_structure": "an ordered model of a disordered alloy, made by putting other elements into a structure from the Materials Project or the Crystallography Open Database and relaxing it with the learned potential PET-OMat"}, "ground_state": {"method": "r²SCAN+rVV10", "program": "dft", "energy_above_hull_meV_per_atom": 0, "magnetic_order": "none"}, "notes_on_the_results": {"notes": ["The lowest frequency is too near zero to tell whether the crystal would distort, since for such a vibration a real one under 20 cm⁻¹ can't be told from an imaginary one.", "In its harmonic spectrum, by frozen waves, a mode at Γ or on the zone's boundary is too soft, beside the calculation's noise, to be sure of its frequency or that it's real.", "The remaining notes are on the crystal's structure and ground state.", "At its size, the gap in r²SCAN+rVV10 is typically 20 to 40% too narrow, by our tests, and can be under half the real one."]}, "run_times": {"this_property": ["r²SCAN+rVV10 relaxation in a fixed cell, 7 runs (12 atoms, 242 k-points): from 13 s (1 step) to 27 s (4 steps) on 16 vCPUs (AMD EPYC), summing to 2.4 min.", "r²SCAN+rVV10 finite-difference Γ-point phonons with their ground state, 4 runs (12 atoms): from 2.5 min (200 k-points) to 5.4 min (450 k-points) on 16 vCPUs (AMD EPYC), summing to 19 min.", "Together these used 5.6 vCPU-hours."]}}